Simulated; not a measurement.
{"formula": "WMo4Cr", "space_group": "P4/mmm", "property": "relaxed structure and formation energy", "method": {"name": "r²SCAN", "program": "dft", "known_error": "On magnetic metals in our tests, it missed measured formation enthalpies by 0.08 eV per atom and volumes by 2% on average. Its competing phases and elements may have used any of our builds. Put on one zero, their energies agreed within 0.13 meV per atom in nine of ten, but about one magnetic run in fifty ended in another state."}, "notes": ["A learned potential took the relaxation's first steps, and DFT finished it. No distortion of lower symmetry was looked for, except any that an order of spins or orbitals brings, so the crystal may be unstable against one.", "The values with spin–orbit coupling rest on a further run, with no atom moved and the spins started along c. All the others leave it out.", "The hull is built from a list of measured and predicted phases of these elements, in the same method. Most of those were relaxed by a learned potential and then loosely by DFT, which in a few left the potential's cell as it was.", "In our tests the cohesive energies of 22 transition metals missed by 0.4 eV per atom on average, and a compound carries its elements' errors in proportion.", "The states at the Fermi level are averaged over about 0.1 eV.", "A label such as Mo1 counts that element's sites, in the structure's order.", "The formation energy is relative to bcc W, bcc Mo and antiferromagnetic bcc Cr.", "Our list of phases has no other structure of this formula, so none was compared.", "r²SCAN puts the magnetic metals Cr, Fe and Co too low in energy beside many of their compounds, so one that has been made can seem unstable, most of all where that element is among its competing phases. In our tests, the formation energies of CoSb, Co₂P, Zr₂Co, HfCo₂, FeGe, FeSi and Cr₃Si lay about 0.1 to 0.2 eV per atom above measured ones, but those of Pt's alloys with Cr or Fe (CrPt₃, FePt, FePt₃ and Fe₃Pt) lay about as far below.", "r²SCAN can give a metal moments that are too large, or that the real one lacks, and can choose the wrong order."], "structure": {"cell": {"a": 3.116, "c": 9.319}, "sites": [["W", "1a", 0, 0, 0], ["Mo", "2g", 0, 0, 0.3399], ["Mo", "2h", 0.5, 0.5, 0.1712], ["Cr", "1d", 0.5, 0.5, 0.5]], "relaxed_in": "r²SCAN", "before_relaxation": {"source": "a calculated one from the Alexandria database", "space_group": "P4/mmm", "cell": {"a": 3.132, "c": 9.343}, "sites": [["W", "1a", 0, 0, 0], ["Mo", "2g", 0, 0, 0.3413], ["Mo", "2h", 0.5, 0.5, 0.1714], ["Cr", "1d", 0.5, 0.5, 0.5]]}}, "values": {"formation_energy_eV_per_atom": 0.086, "energy_above_hull_meV_per_atom": 88, "cohesive_energy_eV_per_atom": 5.58, "band_gap_eV": 0.0, "states_at_fermi_level_per_eV_per_atom": 0.48, "unenhanced_sommerfeld_coefficient_mJ_per_K2_per_mol_of_atoms": 1.12, "density_g_per_cm3": 11.37, "volume_Å3_per_atom": 15.08, "magnetic_order": "ferromagnetic", "kind_of_order_is_decided_in_this_method": true, "net_moment_μB_per_formula_unit": 0.32, "formation_energy_with_spin_orbit_eV_per_atom": 0.089, "band_gap_with_spin_orbit_eV": 0.0, "states_at_fermi_level_with_spin_orbit_per_eV_per_atom": 0.45, "dimensions_of_bonding": 3, "is_polar": false, "nearest_neighbours_Å": {"Mo–Cr": 2.66, "Mo–Mo": 2.71, "W–Mo": 2.72}, "neighbours": {"W": "10 Mo (8 at 2.72 and 2 at 3.17 Å) and 4 W at 3.12 Å", "Mo1": "4 Cr at 2.66 Å, 9 Mo (4 at 2.71, 1 at 2.98 and 4 at 3.12 Å) and 1 W at 3.17 Å", "Mo2": "9 Mo (4 at 2.71, 4 at 3.12 and 1 at 3.19 Å), 4 W at 2.72 Å and 1 Cr at 3.06 Å", "Cr": "10 Mo (8 at 2.66 and 2 at 3.06 Å) and 4 Cr at 3.12 Å"}, "lowest_mixture_of_other_formulas": [{"formula": "Mo", "share_of_atoms": 0.5}, {"formula": "WMo", "space_group": "Pm-3m", "share_of_atoms": 0.333, "formation_energy_eV_per_atom": -0.008, "structure_is_from": "OQMD"}, {"formula": "Cr", "share_of_atoms": 0.167}], "energy_above_that_mixture_meV_per_atom": 88}, "run_times": {"relaxation_and_ground_state": ["The learned potential PET-OMat, first guess at the structure, which DFT may not use (6 atoms): 11 s on 4 vCPUs (AMD EPYC).", "r²SCAN single point, 13 runs (spin-polarised): from 12 s (6 atoms, 128 k-points) to 4.7 min (12 atoms, 200 k-points, light settings) on 4 vCPUs (AMD EPYC), summing to 19 min.", "r²SCAN single point, 2 runs (12 atoms, spin-polarised, light settings): 44 s (200 k-points) and 46 s (192 k-points) on 16 vCPUs (AMD EPYC).", "r²SCAN relaxation, 4 runs (6 atoms): from 8 s (968 k-points, 5 steps) to 14 s (968 k-points, spin-polarised, 5 steps) on 16 vCPUs (AMD EPYC), summing to 48 s.", "r²SCAN relaxation (6 atoms, 392 k-points, 6 steps): 14 s on 4 vCPUs (AMD EPYC).", "r²SCAN single point, 13 runs: from 6 s (6 atoms, 384 k-points, light settings) to 80 s (12 atoms, 200 k-points, spin-polarised, light settings) on 4 vCPUs (AMD EPYC), summing to 4.7 min.", "r²SCAN single point with band energies (6 atoms, 968 k-points, bands at 234 k-points, spin-polarised): 13 s on 16 vCPUs (AMD EPYC).", "r²SCAN single point with density of states (6 atoms, 200 k-points, 1,600-point k-mesh for the density of states, spin-polarised): 22 s on 4 vCPUs (AMD EPYC).", "r²SCAN+SOC single point with density of states (6 atoms, 200 k-points, 1,600-point k-mesh for the density of states): 22 s on 16 vCPUs (AMD EPYC).", "Together these used 2.4 vCPU-hours."]}}